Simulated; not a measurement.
{"formula": "K3Na2LiTeO6", "space_group": "Cc", "property": "orbital make-up of the electronic states", "method": {"name": "r²SCAN, with Löwdin's projections of the states", "program": "our DFT code", "known_error": "In our tests on 61 crystals, our DFT code and VASP agreed within 0.05 eV on a centre and 1 point on a share nine times in ten, but another choice of orbitals often changes a share by 10 to 60% of itself, and typically moves a centre by 0.1 eV, or by 0.3 for an early metal's d and 0.7 for a metal's p."}, "notes": ["Our DFT code projects the states on free atoms' orbitals, made orthogonal by Löwdin's method, and our own script averages over energy, so counts and shares are approximate.", "A shell's centre is the mean energy of the middle 80% of its filled states, over all its element's atoms, and its marks are the means around their 10% and 90% points. Its count includes its share of the bonds, so a formally empty shell has one too.", "What a shell has below the lowest energy that is counted, as in the 2s bands of N, O and F, is left out, so its count can be short.", "Energies are from the valence-band top, and states are counted down to −12 eV, or −17 for K 3p and Te 5s. A shell may have gaps between its marks, so its centre is a mean and needn't be a level. Weight in a distant band can pull a mark far out, and the centre too.", "The shares of the highest filled and the lowest empty state are means over any states that are degenerate with them. Those within 0.3 eV can differ, since a flatter band nearby can outweigh that state.", "These states are calculated without spin–orbit coupling, which would split Te 5p.", "The remaining notes are on the crystal's structure and ground state.", "The gap in r²SCAN is typically 20 to 30% too narrow, by our tests."], "caution": "Some of these results are doubtful; see the notes after them.", "values": {"filled_shells": {"K 3p": {"electrons_per_atom": 6.0, "centre_eV": -12.57, "lower_mark_eV": -13.1, "upper_mark_eV": -12.1}, "Te 5s": {"electrons_per_atom": 0.7, "centre_eV": -8.48, "lower_mark_eV": -8.7, "upper_mark_eV": -8.4}, "Te 5p": {"electrons_per_atom": 1.3, "centre_eV": -4.42, "lower_mark_eV": -4.6, "upper_mark_eV": -4.2}, "O 2p": {"electrons_per_atom": 5.2, "centre_eV": -1.53, "lower_mark_eV": -4.2, "upper_mark_eV": -0.3}}, "shares_within_0.3_eV_of_the_valence_band_top_percent": {"O 2p": 98, "the rest": 2}, "shares_within_0.3_eV_of_the_conduction_band_bottom_percent": {"O 2p": 21, "Te 5s": 9, "the rest": 70}, "shares_of_the_highest_filled_state_percent": {"O 2p": 99, "the rest": 1}, "shares_of_the_lowest_empty_state_percent": {"O 2p": 17, "Te 5s": 8, "the rest": 75}}, "structure": {"cell": {"a": 9.238, "b": 11.909, "c": 6.761, "beta": 93.7}, "sites": [["K", "4a", 0, 0.0167, 0], ["K", "4a", 0.1476, 0.4598, 0.5343], ["K", "4a", 0.3294, 0.0485, 0.3464], ["Na", "4a", 0.0476, 0.2709, 0.8826], ["Na", "4a", 0.2443, 0.2854, 0.1854], ["Li", "4a", 0.1368, 0.2196, 0.5323], ["Te", "4a", 0.3892, 0.2426, 0.781], ["O", "4a", 0.0025, 0.3799, 0.1805], ["O", "4a", 0.0637, 0.1627, 0.2823], ["O", "4a", 0.2136, 0.1473, 0.7699], ["O", "4a", 0.2771, 0.3673, 0.878], ["O", "4a", 0.3323, 0.2874, 0.507], ["O", "4a", 0.4469, 0.1996, 0.0552]], "relaxed_in": "r²SCAN", "starting_structure": "a measured one from the Crystallography Open Database"}, "ground_state": {"method": "r²SCAN", "program": "our DFT code", "energy_above_hull_meV_per_atom": 0, "magnetic_order": "none"}, "notes_on_the_results": {"notes": ["The highest energy at which K 3p holds most of the states is −11.97 eV, and the next band begins 3.30 eV above that.", "The rest of the states lies in shells that aren't named, such as most elements' outer s, or in no orbital, as between the atoms. At the conduction-band bottom it is so large that the named shells are a poor description. Most metals' empty p shells aren't projected on, so their neighbours' counts and shares take in part of that weight."]}, "run_times": {"this_property": ["Our DFT code, r²SCAN single point with density of states (26 atoms, 4×4×4 k-mesh, 576-point k-mesh for the density of states): 89 s on 16 vCPUs (AMD EPYC)."]}}